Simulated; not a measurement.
{"formula": "Li3PrPm2Te6", "space_group": "C2/m", "property": "band gap", "method": {"name": "HSE06, without phonons or spin–orbit coupling, but for the values that name the coupling", "program": "our DFT code", "known_error": "In our tests on six semiconductors with 4f electrons in the core, HSE06's gap was narrower than the measured one, mostly an edge of absorption, by 0.35 eV on average and by up to 0.6."}, "notes": ["Real 4f levels can lie within the gap, and absorb light below it.", "Coordinates of k are in the reciprocal axes of the conventional cell.", "The remaining notes are on the crystal's structure and ground state.", "Pr and Pm are calculated as trivalent, with their 4f electrons held in the core, so those moments and levels are left out. Their PAW files are pslibrary's, regenerated with an added f projector that was set by agreement with VASP.", "The ground state's values with spin–orbit coupling are our DFT code's without it, plus the changes that VASP finds in r²SCAN, since our DFT code can't add it with our PAW files that hold 4f electrons in the core."], "caution": "The crystal's structure or ground state is in some doubt; see the notes after the results.", "structure": {"cell": {"a": 7.675, "b": 13.297, "c": 7.505, "beta": 109.87}, "sites": [["Li", "2a", 0, 0, 0], ["Li", "4g", 0, 0.3337, 0], ["Pr", "2d", 0, 0.5, 0.5], ["Pm", "4h", 0, 0.1667, 0.5], ["Te", "4i", 0.2503, 0, 0.7621], ["Te", "8j", 0.2447, 0.1684, 0.2386]], "relaxed_in": "r²SCAN+rVV10", "starting_structure": "a calculated one from the Alexandria database"}, "values": {"band_gap_eV": 1.32, "gap_type": "indirect", "valence_top_at": "Γ", "conduction_bottom_at": "zone-boundary point k = (0.5, 0.5, −0.5)", "least_direct_gap_eV": 2.02, "least_direct_gap_at": "zone-boundary point k = (0.5, 0.5, −0.5)", "band_gap_with_spin_orbit_eV": 1.08, "least_direct_gap_with_spin_orbit_eV": 1.96}, "ground_state": {"method": "r²SCAN+rVV10", "program": "our DFT code", "energy_above_hull_meV_per_atom": 1, "band_gap_eV": 1.01, "band_gap_with_spin_orbit_eV": 0.77, "magnetic_order_without_4f_moments": "none"}, "notes_on_the_results": {"notes": ["The gap with spin–orbit coupling is HSE06's, less the 0.24 eV that the coupling takes from the gap in VASP's r²SCAN on this structure. That is only an estimate, and may be too wide, since VASP's band edges weren't searched for. The least direct gap with it is estimated in the same way. The coupling can't be added in our DFT code, since our PAW files with 4f electrons in the core are only scalar-relativistic.", "The remaining notes are on the crystal's structure and ground state.", "The ground state's band edges weren't searched for again with spin–orbit coupling, so its gap with that may be too wide."]}, "run_times": {"this_property": ["Our DFT code, HSE06 single point with band energies (12 atoms, 36 k-points, bands at 2 k-points): 75 s on 16 vCPUs (AMD EPYC)."]}}